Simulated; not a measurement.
{"formula": "LiCoO2", "space_group": "R-3m", "property": "relaxed structure and ground state", "method": {"name": "HSEsol", "program": "dft", "in_general": "The crystal is relaxed with density functional theory in a plane-wave PAW code, using HSEsol, a hybrid of PBEsol with a quarter of exact exchange at short range, with spin. DFT starts from a learned potential's guess (PET-MAD or PET-OMat) where that lies near the starting structure, and from the starting structure too where the guess goes far. A few collinear magnetic orders are tried wherever a moment survives, and the relaxation keeps the starting symmetry unless such an order lowers it. All this is at 0 K, for perfectly ordered crystals, without zero-point energy, spin–orbit coupling, a Hubbard U or long-range dispersion forces. Here r²SCAN relaxes each crystal first and searches its magnetic orders. HSEsol then relaxes it again on a coarser k-mesh, and its energy is corrected to the usual mesh by the change that r²SCAN shows between the two. In HSE06, where we tested it, that leaves an error of about 2 meV per atom in an insulator, and up to 20 in a metal. Where both functionals give a crystal no moments and a gap of over 0.15 eV, and r²SCAN shows that the coarser mesh displaces its structure, that is corrected in the same way.", "caveats": ["The hcp Co that was compared keeps the crystal's symmetry. In our tests in HSE06, a state of its d orbitals with lower symmetry lay up to 0.11 eV per atom below that, though still above fcc Co.", "If this gap lies between the filled and the empty d levels of Co, a hybrid may overstate it, since in pyrite HSE06 sets such levels over 1 eV farther apart than GW does (Zhang and Jiang, 2021, Front. Chem. 9, 747972).", "HSEsol keeps HSE06's screening length, which HSE06's authors chose partly by its agreement with 13 solids' measured band gaps, and this crystal may have been among them."]}, "notes": ["The hcp Co that was compared keeps the crystal's symmetry. In our tests in HSE06, a state of its d orbitals with lower symmetry lay up to 0.11 eV per atom below that, though still above fcc Co."], "structure": {"cell": {"a": 2.774, "c": 13.866}, "sites": [["Li", "3a", 0, 0, 0], ["Co", "3b", 0, 0, 0.5], ["O", "6c", 0, 0, 0.239]], "relaxed_in": "HSEsol", "starting_structure": "a measured one from the Crystallography Open Database", "before_relaxation": {"space_group": "R-3m", "cell": {"a": 2.815, "c": 14.052}, "sites": [["Li", "3a", 0, 0, 0], ["Co", "3b", 0, 0, 0.5], ["O", "6c", 0, 0, 0.2397]]}}, "values": {"volume_Å3_per_atom": 7.7, "density_g_per_cm3": 5.28, "formation_energy_eV_per_atom": -1.784, "band_gap_eV": 4.21, "least_direct_gap_eV": 4.29, "magnetic_order": "none"}, "measured": ["Measured at 298 K: a = 2.815 Å and c = 14.052 Å (Lin et al., Crystal Growth & Design, 2012; COD 4505482). The relaxed volume is 4.2% smaller. In the measured cell, the relaxed fractional coordinates put every atom within 0.01 Å of its measured place."], "notes_on_the_results": {"notes": ["Relaxed LiCoO₂: space group R-3m, 4 atoms in the primitive cell, 7.70 Å³ per atom, 5.28 g/cm³", "Neighbours: Li has 6 O at 2.07 Å [LiO₆ octahedron, angles 84 to 96°]. Co has 6 O at 1.89 Å [CoO₆ octahedron, angles 86 to 94°]. O has 3 Co at 1.89 Å and 3 Li at 2.07 Å. The shortest Li–Li distance is 2.77 Å, Co–Co 2.77 Å and Li–Co 2.81 Å.", "Formation energy: −1.784 eV per atom, from bcc Li (space group Im-3m), ferromagnetic fcc Co (space group Fm-3m; HSEsol puts this form 172 meV per atom lower than hcp Co) and O₂ molecules.", "Magnetism: no moments. No lower state with moments came from a search in r²SCAN, or from a start with high spins in HSEsol.", "r²SCAN had relaxed the crystal to 7.94 Å³ per atom.", "Band gap (HSEsol): 4.21 eV, indirect, from a point near k = (0.18, 0.01, 1.33) to a point near k = (0.27, 0, 1.14). At their nearest, the two edges' k-points lie 0.23 Å⁻¹ apart. The least direct gap is 4.29 eV, at a point near k = (0.24, 0, 1.15). If this gap lies between the filled and the empty d levels of Co, a hybrid may overstate it, since in pyrite HSE06 sets such levels over 1 eV farther apart than GW does (Zhang and Jiang, 2021, Front. Chem. 9, 747972). On this structure r²SCAN's gap is 1.99 eV, and its least direct gap is 2.04 eV. Here k is in the reciprocal axes of the conventional cell."]}, "run_times": {"this_calculation": ["r²SCAN single point, 10 runs: from 1 s (4 atoms, 196 k-points, light settings) to 9 s (8 atoms, 256 k-points, spin-polarised, light settings) on 4 vCPUs (Intel Xeon), summing to 44 s.", "r²SCAN relaxation (4 atoms, 256 k-points, 5 steps): 4 s on 4 vCPUs (Intel Xeon).", "HSEsol single point, 3 runs (4 atoms, 196 k-points): from 10 s (spin-polarised) to 19 s on 16 vCPUs (Intel Xeon), summing to 40 s.", "PBEsol+U single point, 6 runs (4 atoms, 108 k-points, spin-polarised): 2 to 9 s each on 4 vCPUs (Intel Xeon), summing to 28 s.", "PBEsol+U search for the lowest filling of the orbitals (4 atoms, 108 k-points, spin-polarised, light settings): 8 s on 4 vCPUs (Intel Xeon).", "HSEsol relaxation (4 atoms, 196 k-points, 5 steps): 19 s on 16 vCPUs (Intel Xeon).", "r²SCAN single point with band energies, 2 runs (4 atoms, 256 k-points): 2 s (bands at 25 k-points) and 3 s (bands at 182 k-points) on 4 vCPUs (Intel Xeon).", "HSEsol single point with band energies (4 atoms, 256 k-points, bands at 4 k-points): 10 s on 16 vCPUs (Intel Xeon).", "Together these used 24 vCPU-minutes."]}}